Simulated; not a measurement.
{"formula": "Ba2Pd6SbTe", "space_group": "C2/m", "property": "electric field gradients and quadrupole couplings", "method": {"name": "r²SCAN", "program": "our DFT code", "known_error": "In our tests on 74 crystals, 83 quadrupole couplings of various elements lay typically 10% from the measured ones, and within 25% four times in five, though small ones can be far off."}, "notes": ["The gradients are for atoms at rest. Vzz is the tensor's principal value of largest size. A coupling is the size of eQVzz/h, for the isotope's tabulated quadrupole moment Q (Stone, IAEA, INDC(NDS)-0833, 2021). A site's number counts its element's sites in the structure's order.", "Spin–orbit coupling is left out, which can move the gradients at and beside Sb and Te. In our tests it moved some heavy elements' by next to nothing, and Bi's in Bi₂Se₃ by over half."], "caution": "Some of these results are doubtful; see the notes after them.", "values": {"sites": {"Ba": {"Vzz_1e21_V_per_m2": 4.46, "asymmetry": 0.44, "isotope": "137Ba", "quadrupole_coupling_size_MHz": 25.5, "highest_NQR_line_MHz": 13.1}, "Pd1": {"Vzz_1e21_V_per_m2": -7.43, "asymmetry": 0.2, "isotope": "105Pd", "quadrupole_coupling_size_MHz": 119, "highest_NQR_line_MHz": 35.3}, "Pd2": {"Vzz_1e21_V_per_m2": -5.43, "asymmetry": 0.39, "isotope": "105Pd", "quadrupole_coupling_size_MHz": 86.6, "highest_NQR_line_MHz": 25.3}, "Sb": {"Vzz_1e21_V_per_m2": 5.75, "asymmetry": 0.39, "Vzz_axis": "at 90° to its shortest bond (to Pd)", "isotope": "121Sb", "quadrupole_coupling_size_MHz": 75.5, "highest_NQR_line_MHz": 22.0}, "Te": {"Vzz_1e21_V_per_m2": 17.1, "asymmetry": 0.65}}}, "structure": {"cell": {"a": 12.878, "b": 5.727, "c": 8.758, "beta": 131.87}, "sites": [["Ba", "4i", 0.2487, 0, 0.7108], ["Pd", "4i", 0.2491, 0, 0.1062], ["Pd", "8j", 0.0207, 0.2506, 0.7736], ["Sb", "2a", 0, 0, 0], ["Te", "2d", 0, 0.5, 0.5]], "relaxed_in": "r²SCAN", "starting_structure": "a calculated one from the Alexandria database"}, "ground_state": {"method": "r²SCAN", "program": "our DFT code", "energy_above_hull_meV_per_atom": 106, "magnetic_order": "none"}, "notes_on_the_results": {"notes": ["By Löwdin's projections, Sb's p orbital along the axis of Vzz holds 1.19 electrons, and the two across it 1.19 each on average. These counts move charge from anions to cations, so they compare only between sites with like neighbours, and to about 0.03 electron. In our tests an imbalance of under 0.2 electron followed the gradient poorly.", "The gradient at Pd1 and Pd2 is what is left of large parts that cancel. In our repeats of gradients over 0.3 × 10²¹ V/m² that passed our other checks, our DFT code's and VASP's sizes differed by over a quarter at 3 of 36 sites of Pd and 12 of 55 of Pt.", "At Ba, Pd1, Pd2 and Te, a coarser mesh of k-points may change the gradient by up to a quarter, or by 0.04 × 10²¹ V/m² where it is small."]}, "run_times": {"this_property": ["Our DFT code, r²SCAN single point with electric field gradients, 2 runs (10 atoms): 17 s (864 k-points) and 25 s (1,792 k-points) on 16 vCPUs (AMD EPYC).", "Our DFT code, r²SCAN single point (10 atoms, 360 k-points): 12 s on 16 vCPUs (AMD EPYC).", "Together these used 14 vCPU-minutes."]}}